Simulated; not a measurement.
{"formula": "Ca2YS3", "space_group": "Immm", "property": "Bader charges", "method": {"name": "r²SCAN, with Bader's analysis of the density", "program": "our DFT code", "known_error": "In our tests on over 100 crystals, our DFT code's and VASP's mean charges of an element differed by 0.01 e in the median, and by about 0.3 e at most, in perchlorates, where our DFT code's match a calculation with all the electrons."}, "notes": ["A Bader charge is not an oxidation state: in a salt it's usually smaller, and in an alloy it also counts how the atoms share the space.", "Our own script averages the atoms' charges, and gives any maximum of the density on a bond between two like atoms of a non-metal or metalloid to those atoms.", "Electrons between the atoms, as in an electride, count as an atom's unless the density has a maximum there."], "caution": "The crystal's structure or ground state is in some doubt; see the notes after the results.", "structure": {"cell": {"a": 3.959, "b": 5.614, "c": 11.961}, "sites": [["Ca", "4i", 0, 0, 0.332], ["Y", "2a", 0, 0, 0], ["S", "2d", 0.5, 0, 0.5], ["S", "4j", 0.5, 0, 0.163]], "relaxed_in": "r²SCAN", "starting_structure": "a calculated one from the Alexandria database"}, "values": {"mean_charges_e": {"Ca": 1.45, "Y": 1.86, "S": -1.59}, "mean_basin_volumes_Å3": {"Ca": 13.1, "Y": 15.4, "S": 30.4}}, "ground_state": {"method": "r²SCAN", "program": "our DFT code", "energy_above_hull_meV_per_atom": 21, "magnetic_order": "none"}, "notes_on_the_results": {"notes": ["The remaining notes are on the crystal's structure and ground state.", "Another structure of this formula, one from OQMD in space group P-3m1, lies 9 meV per atom below the crystal."]}, "run_times": {"this_property": ["Our DFT code, r²SCAN single point with Bader charges (6 atoms, 648 k-points): 11 s on 4 vCPUs (AMD EPYC)."]}}